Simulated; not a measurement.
{"formula": "ScNiRhSi3", "space_group": "I4/mmm", "property": "optical response and colour of a metal", "method": {"name": "r²SCAN", "program": "dft", "known_error": "In our tests on 21 metals, its reflectance near 633 nm missed the measured one by 4 percentage points in the median, but by 19 to 28 in copper, TiN and AuAl₂, and in an earlier test by 38 in VN."}, "notes": ["The spectrum is that of independent particles, without local fields or spin–orbit coupling. The free electrons' damping isn't calculated, but taken as 0.1 eV. The transitions between bands are smeared by 0.1 eV, and their lifetimes, which would smooth peaks and dips, are left out.", "A reflectance is a flat surface's at normal incidence, and the colour is that of its mirror reflection in daylight. They and ε are means over polarisations. The film is free-standing and has that mean ε, and the sunlight is AM1.5G. The sphere is far smaller than the wavelength, and a value for a range is a mean over photon energy. The dip is the lowest clear local minimum from 390 to 750 nm, and its place is only rough.", "The lowest plasmon is taken as the first energy at which ε₁ rises through zero with an ε₂ under 2, or under 5 if that zero is sharp. The strongest peak of energy loss can lie far higher. Over 8 eV ε₁ often grazes zero, so the plasmon can be many eV wide, and another zero could have counted. Its energy hasn't been tested against measurement."], "structure": {"cell": {"a": 3.901, "c": 23.408}, "sites": [["Sc", "4e", 0, 0, 0.1453], ["Ni", "4e", 0, 0, 0.4022], ["Rh", "4d", 0, 0.5, 0.25], ["Si", "4e", 0, 0, 0.3071], ["Si", "8g", 0, 0.5, 0.0505]], "relaxed_in": "r²SCAN", "starting_structure": "a calculated one, made by putting other elements into a structure from the Materials Project or the Crystallography Open Database and relaxing it with the learned potential PET-OMat"}, "values": {"unscreened_plasma_energy_of_free_electrons_eV": 3.69, "least_unscreened_plasma_energy_over_polarisations_eV": 2.91, "polarisation_of_plasmon_and_onset": "across c", "lowest_plasmon_eV": 19.14, "interband_onset_eV": null, "reflectance_percent": {"450 nm": 46, "550 nm": 48, "633 nm": 53, "650 nm": 54}, "permittivity_at_633_nm": {"ε1": -0.84, "ε2": 19}, "dip_in_reflectance": {"wavelength_nm": 410, "reflectance_percent": 44}, "interband_ε2": {"0.5 eV": 53, "0.75 eV": 37, "1 eV": 34, "1.25 eV": 22, "1.5 eV": 25, "2 eV": 18, "3 eV": 14, "5 eV": 11}, "plasmonic_quality_−ε1/ε2_at_633_nm": 0.04, "colour_CIELAB": {"L*": 75, "a*": 2, "b*": 3, "C*": 4}, "sunlight_absorbed_by_an_opaque_piece_percent": 45, "daylight_through_a_10_nm_film_percent": 28, "width_of_hyperbolic_range_eV": 0.0, "absorption_of_a_small_sphere_in_water_um2_per_um3": {"400 to 700 nm": 15, "700 to 1350 nm": 5.3}, "mean_interband_ε2_from_800_to_2500_nm": 32}, "ground_state": {"method": "r²SCAN", "program": "dft", "energy_above_hull_meV_per_atom": 11, "magnetic_order": "none"}, "notes_on_the_results": {"notes": ["The free electrons' plasma energy is 3.69 eV (4.0 across c and 2.9 along c). The plasmon is given for light polarised across c, where the crystal conducts best. That polarisation's ε₁ first rises through zero at 1.25 eV, but with an ε₂ of 21 that is too damped to count as a plasmon. The lowest zero that is sharp, or has little loss, is the plasmon at 19.14 eV.", "For light polarised across c, the ε₂ of the transitions between bands is already over 1 at 0.3 eV, the lowest energy that is looked at, so no onset is given. A clear window, in which it stays under 1 just above the plasmon, is looked for only where the plasmon lies under 5 eV.", "At 633 nm, by axis, ε is −2.1 + 22i across c and 1.8 + 13i along c. Depending on the polarisation, it reflects 57% across c and 44% along c, a contrast of 13 points.", "The absorption of a small sphere of it in water has no strong, clear peak between 0.5 and 5 eV, but rises to 46 μm² per μm³ by 5 eV. The sphere's plasmon needs ε₁ near −3.5 and a small ε₂.", "From 3.30 eV to 4.62 eV, ε₁ is negative for one polarisation and positive for another, and that is the widest of several such stretches. But to count as hyperbolic it has to be larger in size than ε₂ in both, and no such range is 0.05 eV wide. Within that stretch it comes nearest at 3.88 eV, where ε is −1.9 + 12i across c and 1.6 + 14i along c."]}, "run_times": {"this_property": ["r²SCAN single point with independent-particle optics (12 atoms, 324 k-points, 162-point k-mesh for the optics, 145 bands, k·p interpolation between the k-points): 1.7 min on 4 vCPUs (AMD EPYC)."]}}